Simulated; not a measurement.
{"formula": "AgC12N2H8Cl", "space_group": "C2", "property": "quasiparticle band gap", "method": {"name": "G₀W₀ from r²SCAN with the DFT code's correction for the incomplete basis, without phonons or spin–orbit coupling, but for the values that name the coupling", "program": "The DFT code, with the basis correction from", "known_error": "In our tests on 29 compounds of Ag, G₀W₀ from r²SCAN with the basis correction and the self-energy's diagonal alone missed 16 measured band gaps by 0.2 eV on average (by 7% in the median) and by 0.4 at worst, and was too wide in 4 and too narrow in 12. It lay from 0.27 eV below to 0.70 eV above the 13 measured optical gaps, which excitons can lower, and differed from them by 9% in the median. Spin–orbit coupling was included in those tests."}, "notes": ["For the gap with spin–orbit coupling, each band edge is moved as the coupling moves it in r²SCAN.", "Excitons absorb light below this gap: in our calculations on halides by 0.1 eV in a network with a narrow gap, as in PbI₂, and by 0.5 to 2.3 eV where the gap is wide or the complexes are separate, as in NaCl, LiF and Cs₂TiBr₆.", "Coordinates of k are in the reciprocal axes of the conventional cell."], "structure": {"cell": {"a": 12.136, "b": 10.078, "c": 4.309, "beta": 108.64}, "sites": [["Ag", "2a", 0, 0.0021, 0], ["C", "4c", 0.0444, 0.4481, 0.9359], ["C", "4c", 0.0478, 0.6923, 0.9346], ["C", "4c", 0.093, 0.5696, 0.8697], ["C", "4c", 0.1775, 0.8098, 0.7527], ["C", "4c", 0.1861, 0.5736, 0.7424], ["C", "4c", 0.2284, 0.6941, 0.6807], ["N", "4c", 0.0918, 0.8095, 0.8802], ["H", "4c", 0.0784, 0.355, 0.8783], ["H", "4c", 0.2078, 0.9071, 0.7074], ["H", "4c", 0.1999, 0.1998, 0.4181], ["H", "4c", 0.2235, 0.4812, 0.6939], ["Cl", "2b", 0, 0.1342, 0.5]], "relaxed_in": "r²SCAN+rVV10", "starting_structure": "a measured one from the Crystallography Open Database"}, "values": {"band_gap_eV": 3.76, "gap_type": "indirect, but nearly direct", "valence_top_at": "zone-boundary point k = (1, 0, 0)", "conduction_bottom_at": "Γ", "least_direct_gap_eV": 3.81, "least_direct_gap_at": "Γ", "numerical_error_eV": 0.25, "quasiparticle_weight_at_valence_top": 0.76, "quasiparticle_weight_at_conduction_bottom": 0.79, "gap_between_the_same_states_in_r²SCAN_eV": 1.57, "gap_between_the_same_states_with_bare_exchange_eV": 10.4, "band_gap_with_spin_orbit_eV": 3.74, "least_direct_gap_with_spin_orbit_eV": 3.79}, "ground_state": {"method": "r²SCAN+rVV10", "program": "dft", "energy_above_hull_meV_per_atom": 221, "band_gap_eV": 1.56, "magnetic_order": "none"}, "notes_on_the_results": {"notes": ["G₀W₀ starts from r²SCAN without rVV10, whose gap on this structure is 1.57 eV.", "Other k-points, in another valley or along a flat band, lie so near an edge in energy that whether the gap is direct is too close to tell. Taken at face value, the valence band is 0.03 eV lower at a point near k = (0.5, 0.1, 0) than at the zone-boundary point k = (1, 0, 0), and the conduction band is 0.02 eV higher at the zone-boundary point k = (0.5, 0.5, 0) than at Γ.", "On 24 k-points, with the screening and the empty bands cut off at 100 eV, G₀W₀'s gap is an unconverged 3.26 eV between the final edge states. Extrapolating the mesh, from 16 and 24 points, changes that by −0.03 eV. The DFT code's own correction for the incomplete basis, taken from two further runs on that finer mesh, one without it and one with it and with the program's own choice of bands and screening cutoff, changes it by +0.52 eV. The numerical error is about ±0.25 eV, mostly from the basis. The basis's share of that error isn't measured for this crystal, but is taken as 40% of the correction, and at least 0.25 eV.", "G₀W₀ more than doubles r²SCAN's gap, so it depends more than usual on that start. In our tests on 14 such crystals (with an extrapolated basis), a start from HSE06 gave 0.1 to 1.3 eV more, with a median of 0.45.", "The compact d levels of Ag converge very slowly with the basis in GW, so where they form a band edge, the gap rests on the DFT code's correction for that basis, and may be off by a few tenths of an eV.", "Spin–orbit coupling changes r²SCAN's gap by under 0.02 eV.", "As is usual, this G₀W₀ takes only the self-energy's diagonal, and linearises the quasiparticle equation. The weights Z are from the runs without the basis correction.", "The DFT code gives the quasiparticle levels and their correction for the basis, and our own scripts extrapolate them in k-points and interpolate them onto a denser mesh of k-points.", "The remaining notes are on the crystal's structure and ground state.", "Its volume ends 6% smaller than in the measured structure from which it began. The calculation leaves out thermal and zero-point expansion."]}, "run_times": {"this_property": ["G₀W₀@r²SCAN quasiparticle energies with their ground state (24 atoms, 16 k-points, 613 bands, 100 eV screening cutoff): 70 s on 4 vCPUs (Intel Xeon).", "G₀W₀@r²SCAN quasiparticle energies with their ground state (24 atoms, 24 k-points, 613 bands, 100 eV screening cutoff): 26 s on 16 vCPUs (Intel Xeon).", "r²SCAN+rVV10 single point with band energies (24 atoms, 36 k-points, bands at 9 k-points): 15 s on 4 vCPUs (Intel Xeon).", "G₀W₀@r²SCAN quasiparticle energies without the basis correction, with their ground state (24 atoms, 24 k-points, 613 bands, 100 eV screening cutoff): 4.6 min on 4 vCPUs (Intel Xeon).", "G₀W₀@r²SCAN quasiparticle energies with the basis correction, with their ground state (24 atoms, 24 k-points, 353 bands, 101 eV screening cutoff): 4.1 min on 4 vCPUs (Intel Xeon).", "r²SCAN single point (24 atoms, 36 k-points): 12 s on 4 vCPUs (AMD EPYC).", "r²SCAN single point (24 atoms, 160 k-points): 11 s on 16 vCPUs (AMD EPYC).", "r²SCAN single point with band energies, 2 runs (24 atoms, 36 k-points): 8 s (bands at 34 k-points) and 10 s (bands at 91 k-points) on 16 vCPUs (AMD EPYC).", "r²SCAN+SOC single point with band energies (24 atoms, 36 k-points, with a search for the band edges over many further k-points): 15 s on 16 vCPUs (Intel Xeon).", "Together these used 60 vCPU-minutes."]}}